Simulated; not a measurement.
{"formula": "Hf2ZrB6", "space_group": "P6/mmm", "property": "relaxed structure and formation energy", "method": {"name": "r²SCAN", "program": "dft", "known_error": "On alloys and other crystals with few anions or none in our tests, it missed measured formation enthalpies by 0.05 eV per atom and volumes by 1.5% on average. Its competing phases and elements may have used any of our builds. Put on one zero, their energies agreed within 0.13 meV per atom in nine of ten, but about one magnetic run in fifty ended in another state."}, "notes": ["A learned potential took the relaxation's first steps, and DFT finished it. No distortion of lower symmetry was looked for, except any that an order of spins or orbitals brings, so the crystal may be unstable against one.", "The values with spin–orbit coupling rest on a further run, with no atom moved. All the others leave it out.", "The hull is built from a list of measured and predicted phases of these elements, in the same method. Most of those were relaxed by a learned potential and then loosely by DFT, which in a few left the potential's cell as it was.", "In our tests the cohesive energies of 22 transition metals missed by 0.4 eV per atom on average, and a compound carries its elements' errors in proportion.", "The states at the Fermi level are averaged over about 0.1 eV.", "The formation energy is relative to hcp Hf, ω-Zr (lower in r²SCAN than its usual form) and α-rhombohedral B.", "Our list of phases has no other structure of this formula, so none was compared."], "values": {"formation_energy_eV_per_atom": -1.067, "energy_above_hull_meV_per_atom": 1, "cohesive_energy_eV_per_atom": 7.24, "band_gap_eV": 0.0, "states_at_fermi_level_per_eV_per_atom": 0.08, "unenhanced_sommerfeld_coefficient_mJ_per_K2_per_mol_of_atoms": 0.2, "density_g_per_cm3": 9.45, "volume_Å3_per_atom": 10.02, "magnetic_order": "none", "formation_energy_with_spin_orbit_eV_per_atom": -1.066, "band_gap_with_spin_orbit_eV": 0.0, "states_at_fermi_level_with_spin_orbit_per_eV_per_atom": 0.08, "dimensions_of_bonding": 3, "is_polar": false, "nearest_neighbours_Å": {"B–B": 1.8, "Hf–B": 2.52, "Zr–B": 2.53}, "neighbours": {"Hf": "12 B at 2.52 Å, 5 Hf (3 at 3.15 and 2 at 3.50 Å) and 3 Zr at 3.15 Å", "Zr": "12 B at 2.53 Å, 6 Hf at 3.15 Å and 2 Zr at 3.50 Å", "B": "3 B (1 at 1.80 and 2 at 1.82 Å), 4 Hf at 2.52 Å and 2 Zr at 2.53 Å"}, "lowest_mixture_of_other_formulas": [{"formula": "HfB2", "space_group": "P6/mmm", "share_of_atoms": 0.667, "formation_energy_eV_per_atom": -1.07, "structure_is_from": "the Materials Project"}, {"formula": "ZrB2", "space_group": "P6/mmm", "share_of_atoms": 0.333, "formation_energy_eV_per_atom": -1.063, "structure_is_from": "the Materials Project"}], "energy_above_that_mixture_meV_per_atom": 1}, "structure": {"cell": {"a": 5.451, "c": 3.503}, "sites": [["Hf", "2c", "1/3", "2/3", 0], ["Zr", "1a", 0, 0, 0], ["B", "6k", 0.3346, 0, 0.5]], "relaxed_in": "r²SCAN", "before_relaxation": {"source": "a calculated one from the Alexandria database", "space_group": "P6/mmm", "cell": {"a": 5.46, "c": 3.521}, "sites": [["Hf", "2c", "1/3", "2/3", 0], ["Zr", "1a", 0, 0, 0], ["B", "6k", 0.3347, 0, 0.5]]}}, "notes_on_the_results": {"notes": ["The relaxed crystal is itself among the listed phases, one from Alexandria.", "No lower state came from starting with parallel spins.", "Its electrons could fill whole bands, but these overlap the next by at least 1.52 eV."]}, "run_times": {"relaxation_and_ground_state": ["The learned potential PET-MAD, first guess at the structure, which DFT may not use (9 atoms): 13 s on 4 vCPUs (AMD EPYC).", "r²SCAN single point, 5 runs (9 atoms): from 7 s (175 k-points, spin-polarised) to 11 s (1,134 k-points) on 4 vCPUs (AMD EPYC), summing to 43 s.", "r²SCAN relaxation (9 atoms, 539 k-points, 5 steps): 11 s on 4 vCPUs (AMD EPYC).", "r²SCAN single point with band energies (9 atoms, 539 k-points, bands at 204 k-points): 10 s on 4 vCPUs (AMD EPYC).", "r²SCAN single point with density of states (9 atoms, 216 k-points, 1,728-point k-mesh for the density of states): 10 s on 4 vCPUs (AMD EPYC).", "r²SCAN+SOC single point with density of states (9 atoms, 216 k-points, 1,728-point k-mesh for the density of states): 10 s on 16 vCPUs (AMD EPYC).", "Together these used 8.5 vCPU-minutes."]}}